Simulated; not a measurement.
{"formula": "La3MnFeS7", "space_group": "P6_3", "property": "orbital make-up of the electronic states", "method": {"name": "r²SCAN, with Löwdin's projections of the states", "program": "our DFT code", "known_error": "In our tests on 61 crystals, our DFT code and VASP agreed within 0.05 eV on a centre and 1 point on a share nine times in ten, but another choice of orbitals often changes a share by 10 to 60% of itself, and typically moves a centre by 0.1 eV, or by 0.3 for an early metal's d and 0.7 for a metal's p."}, "notes": ["Our DFT code projects the states on free atoms' orbitals, made orthogonal by Löwdin's method, and our own script averages over energy, so counts and shares are approximate.", "A shell's centre is the mean energy of the middle 80% of its filled states, over all its element's atoms, and its marks are the means around their 10% and 90% points. Its count includes its share of the bonds, so a formally empty shell has one too.", "Energies are from the valence-band top, and states are counted down to −12 eV, or −17 for La 5d and S 3p. A shell may have gaps between its marks, so its centre is a mean and needn't be a level. Weight in a distant band can pull a mark far out, and the centre too.", "The shares of the highest filled and the lowest empty state are means over any states that are degenerate with them. Those within 0.3 eV can differ, since a flatter band nearby can outweigh that state.", "The rest of the states lies in shells that aren't named, such as most elements' outer s, or in no orbital, as between the atoms. Most metals' empty p shells aren't projected on, so their neighbours' counts and shares take in part of that weight.", "The d shell of La is wide enough to take in part of the neighbours' states, so its weight in the filled states can be too high.", "The f shell of La is empty in the free atom, so its count is mixed in from other states, and its weight in the filled states depends much on the projection.", "r²SCAN puts the empty f levels of La too low, so their share of the lowest empty states can be too high.", "The remaining notes are on the crystal's structure and ground state.", "r²SCAN can choose the wrong magnetic order, or give one to a crystal that really has none."], "caution": "The crystal's structure or ground state is in some doubt; see the notes after the results.", "values": {"filled_shells": {"La 5d": {"electrons_per_atom": 1.7, "centre_eV": null, "lower_mark_eV": null, "upper_mark_eV": -1.3}, "La 4f": {"electrons_per_atom": 0.2, "centre_eV": -1.77, "lower_mark_eV": -3.6, "upper_mark_eV": -0.4}, "Mn 3d": {"electrons_per_atom": 5.3, "centre_eV": -2.6, "lower_mark_eV": -4.0, "upper_mark_eV": -0.5}, "Fe 3d": {"electrons_per_atom": 6.2, "centre_eV": -3.99, "lower_mark_eV": -5.0, "upper_mark_eV": -1.3}, "S 3p": {"electrons_per_atom": 4.8, "centre_eV": -2.48, "lower_mark_eV": -4.3, "upper_mark_eV": -0.9}}, "shares_within_0.3_eV_of_the_valence_band_top_percent": {"S 3p": 56, "Mn 3d": 31, "La 5d": 6, "La 4f": 2, "Fe 3d": 1, "the rest": 3}, "shares_within_0.3_eV_of_the_conduction_band_bottom_percent": {"Fe 3d": 66, "S 3p": 16, "La 5d": 8, "La 4f": 5, "Mn 3d": 1, "the rest": 4}, "shares_of_the_highest_filled_state_percent": {"S 3p": 58, "Mn 3d": 29, "La 5d": 5, "La 4f": 3, "Fe 3d": 1, "the rest": 3}, "shares_of_the_lowest_empty_state_percent": {"Fe 3d": 73, "S 3p": 12, "La 5d": 7, "La 4f": 4, "Mn 3d": 1, "the rest": 4}}, "structure": {"cell": {"a": 10.28, "c": 6}, "sites": [["La", "6c", 0.1396, 0.3755, 0], ["Mn", "2a", 0, 0, 0.2261], ["Fe", "2b", "1/3", "2/3", 0.5844], ["S", "2b", "1/3", "2/3", 0.2129], ["S", "6c", 0.0871, 0.2335, 0.4689], ["S", "6c", 0.1012, 0.5828, 0.7249]], "relaxed_in": "r²SCAN", "starting_structure": "a calculated one from the Materials Project"}, "ground_state": {"method": "r²SCAN", "program": "our DFT code", "energy_above_hull_meV_per_atom": 0, "magnetic_order": "antiferromagnetic"}, "notes_on_the_results": {"notes": ["Part of La 5d lies far down, among the s bands, which pull its lower mark down to −12.1 eV, and can pull its centre too, which comes out at −3.91 eV, so neither is given as a value.", "The remaining notes are on the crystal's structure and ground state.", "Without a U, the gap in r²SCAN of a compound with moments on an open d shell can be several times too narrow."]}, "run_times": {"this_property": ["Our DFT code, r²SCAN single point with density of states (24 atoms, 36 k-points, 441-point k-mesh for the density of states, spin-polarised): 2.6 min on 16 vCPUs (AMD EPYC)."]}}